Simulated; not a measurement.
{"formula": "Zr3GeO8", "space_group": "I-42m", "property": "pair of antisites", "of": {"defect": "Ge and Zr on each other's sites", "charge": 0}, "method": {"name": "r²SCAN supercell, relaxed in a fixed cell", "program": "dft", "known_error": "It wasn't checked against measurement; in seven tests a larger cell changed it by up to 0.34 eV, and may change it by more where the two atoms aren't neighbours or leave their sites."}, "notes": ["Two nearby atoms of unlike elements, from among Ge and Zr, were exchanged in a supercell of 96 atoms that repeats every 10.0 Å, and all atoms were relaxed in the fixed cell.", "Only the neutral defect was calculated, though in a crystal with a gap a charged one may cost less.", "An element's sites are numbered in the order in which the structure lists them.", "The remaining notes are on the crystal's structure and ground state.", "The gap in r²SCAN is typically 20 to 30% too narrow, by our tests."], "structure": {"cell": {"a": 5.015, "c": 10.493}, "sites": [["Zr", "2a", 0, 0, 0], ["Zr", "4d", 0, 0.5, 0.25], ["Ge", "2b", 0, 0, 0.5], ["O", "8i", 0.1961, 0.1961, 0.1598], ["O", "8i", 0.2132, 0.2132, 0.4113]], "relaxed_in": "r²SCAN", "starting_structure": "a measured one from the Crystallography Open Database"}, "values": {"energy_to_exchange_two_nearby_atoms_eV": 1.49}, "ground_state": {"method": "r²SCAN", "program": "dft", "energy_above_hull_meV_per_atom": 2, "magnetic_order": "none"}, "notes_on_the_results": {"notes": ["The cheapest pair is Ge–Zr2 (3.63 Å), whose exchange takes 1.49 eV.", "The mean distance to the atoms that were nearest to each site goes from 1.78 to 1.99 Å with Zr on Ge's site (4 O) and from 2.05 to 1.80 Å with Ge on Zr2's site (4 O). The distances that shorten by 0.4 Å or more, to under 3.6 Å, are 2 O–O from 3.63 to 3.14 Å.", "The crystal's gap in r²SCAN is 4.60 eV, and the swap leaves no level deep in it, and no free electrons or holes.", "A learned potential (PET-OMat) gave DFT its first guess, and found no other low minimum by pushing the atoms around this pair, leaving aside any in which it goes back. A further pair was relaxed only with that potential, which puts Ge–Zr1 (3.55 Å) higher, though it can misrank them."]}, "run_times": {"this_property": ["The learned potential PET-OMat, relaxations of a supercell with an antisite pair (96 atoms, 2 defect positions): 67 s on 16 vCPUs (AMD EPYC).", "r²SCAN relaxation in a fixed cell, 2 runs (96 atoms, 9 k-points, 5 steps): 44 to 45 s each on 16 vCPUs (AMD EPYC).", "r²SCAN single point, 3 runs (96 atoms): from 55 s (16 k-points) to 70 s (9 k-points, spin-polarised) on 16 vCPUs (AMD EPYC), summing to 3.1 min.", "r²SCAN single point, 2 runs (12 atoms): 7 s (128 k-points) and 7 s (72 k-points) on 4 vCPUs (AMD EPYC).", "Together these used 93 vCPU-minutes.", "Its runs, timed or not, include those on the perfect crystal."]}}